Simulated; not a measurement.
{"formula": "LaGeBi", "space_group": "Cmcm", "property": "relaxed structure and formation energy", "method": {"name": "r²SCAN+rVV10", "program": "dft"}, "notes": ["A learned potential took the relaxation's first steps, and DFT finished it. No distortion of lower symmetry was looked for, except any that an order of spins or orbitals brings, so the crystal may be unstable against one.", "The values with spin–orbit coupling rest on a further run, with no atom moved. All the others leave it out.", "The hull is built from a list of measured and predicted phases of these elements, in the same method. Most of those were relaxed by a learned potential and then loosely by DFT, which in a few left the potential's cell as it was.", "Without spin–orbit coupling, which lowers free atoms of Tl, Pb, Bi and Po, the cohesive energy is too high.", "The states at the Fermi level are averaged over about 0.1 eV.", "The formation energy is relative to double hcp La, diamond Ge and rhombohedral Bi.", "Our list of phases has no other structure of this formula, so none was compared."], "values": {"formation_energy_eV_per_atom": -0.844, "energy_above_hull_meV_per_atom": 26, "cohesive_energy_eV_per_atom": 4.46, "band_gap_eV": 0.0, "states_at_fermi_level_per_eV_per_atom": 0.29, "unenhanced_sommerfeld_coefficient_mJ_per_K2_per_mol_of_atoms": 0.67, "density_g_per_cm3": 8.22, "volume_Å3_per_atom": 28.32, "magnetic_order": "none", "formation_energy_with_spin_orbit_eV_per_atom": -0.839, "band_gap_with_spin_orbit_eV": 0.0, "states_at_fermi_level_with_spin_orbit_per_eV_per_atom": 0.31, "dimensions_of_bonding": 3, "is_polar": false, "nearest_neighbours_Å": {"Ge–Ge": 2.62, "Bi–Bi": 3.1, "La–Ge": 3.24}, "neighbours": {"La": "6 Ge (4 at 3.24 and 2 at 3.39 Å) and 4 Bi (2 at 3.47 and 2 at 3.50 Å)", "Ge": "2 Ge at 2.62 Å (107° apart) and 6 La (4 at 3.24 and 2 at 3.39 Å)", "Bi": "4 Bi at 3.10 Å and 4 La (2 at 3.47 and 2 at 3.50 Å)"}, "lowest_mixture_of_other_formulas": [{"formula": "LaBi", "space_group": "Fm-3m", "share_of_atoms": 0.667, "formation_energy_eV_per_atom": -1.305, "structure_is_from": "the Materials Project"}, {"formula": "Ge", "share_of_atoms": 0.333}], "energy_above_that_mixture_meV_per_atom": 26}, "structure": {"cell": {"a": 4.551, "b": 17.757, "c": 4.205}, "sites": [["La", "4c", 0, 0.0976, 0.25], ["Ge", "4c", 0, 0.4559, 0.25], ["Bi", "4c", 0, 0.7472, 0.25]], "relaxed_in": "r²SCAN+rVV10", "before_relaxation": {"source": "a calculated one from the Alexandria database", "space_group": "Cmcm", "cell": {"a": 4.613, "b": 17.684, "c": 4.239}, "sites": [["La", "4c", 0, 0.0966, 0.25], ["Ge", "4c", 0, 0.4545, 0.25], ["Bi", "4c", 0, 0.7471, 0.25]]}}, "notes_on_the_results": {"notes": ["The relaxed crystal is itself among the listed phases, one from Alexandria.", "No lower state came from starting with parallel spins.", "Its electrons could fill whole bands, but these overlap the next by at least 1.21 eV."], "on_the_method": {"known_error": "On compounds with a large volume per atom in our tests, it missed measured formation enthalpies by 0.06 eV per atom and volumes by 1.7% on average. Its competing phases and elements may have used any of our builds. Put on one zero, their energies agreed within 0.13 meV per atom in nine of ten, but about one magnetic run in fifty ended in another state."}}, "run_times": {"relaxation_and_ground_state": ["The learned potential PET-MAD, first guess at the structure, which DFT may not use (6 atoms): 11 s on 4 vCPUs (Intel Xeon).", "r²SCAN+rVV10 single point, 5 runs (6 atoms): from 9 s (60 k-points, spin-polarised) to 26 s (512 k-points) on 4 vCPUs, summing to 70 s.", "r²SCAN+rVV10 relaxation (6 atoms, 280 k-points, 7 steps): 24 s on 4 vCPUs (Intel Xeon 6975P-C).", "r²SCAN+rVV10 relaxation (6 atoms, 512 k-points, 5 steps): 16 s on 16 vCPUs (AMD EPYC).", "r²SCAN+rVV10 single point with band energies (6 atoms, 270 k-points, bands at 238 k-points): 34 s on 4 vCPUs (Intel Xeon Platinum 8259CL).", "r²SCAN+rVV10 single point with density of states (6 atoms, 140 k-points, 1,120-point k-mesh for the density of states): 11 s on 4 vCPUs (AMD EPYC 9R45).", "r²SCAN+rVV10+SOC single point with density of states (6 atoms, 140 k-points, 1,120-point k-mesh for the density of states): 51 s on 4 vCPUs (Intel Xeon 6975P-C).", "Together these used 18 vCPU-minutes."]}}